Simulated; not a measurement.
{"reaction": "HfI(OMe)3 → Hf(OMe)3 + I", "what": "Loss of I from iodotrimethoxohafnium as a radical, in the gas", "ligands": {"OMe": "methoxo"}, "about": "Each species is calculated as one uncharged molecule in vacuum, in its lowest form found, whatever its form in a real solid, liquid or vapour. Molecules are chosen to fill series, and some have never been made.", "series": ["Loss of I from MI(OMe)3 as a radical, in the gas", "Loss of X from Hf(OMe)3X as a radical, in the gas", "Loss of I from HfIZ3 as a radical, in the gas"], "method": {"program": "The DFT code, in Gaussian basis sets, with all electrons and scalar relativity (X2C).", "structures": "Shapes, conformers and spins were searched with the learned potential OrbMol-v2. The lowest few of each spin were then relaxed in PBE0-D3(BJ), which also gave the harmonic vibrations. That used x2c-TZVPPall on C and H, and the energies' basis on other atoms.", "energies": "Single points on those structures, each with a search for lower electronic states, in x2c-TZVPPall (quadruple zeta from K on) with added diffuse functions, and with no counterpoise correction. Open shells are unrestricted, and so is a singlet where that lowers it. Each species has the spin that is lowest in ωB97M-V, which is the main method. ωB97M(2) is a double hybrid. Its second-order term can fail badly for a partly filled d shell, above all in the first row.", "CCSD(T)": "On restricted Hartree–Fock orbitals, in x2c-TZVPPall, plus MP2's change on going to x2c-QZVPPall with added diffuse functions. Hf to Hg instead have cc-pwCVTZ-PP and cc-pwCVQZ-PP, with core potentials. The valence is correlated, with any shells just under it, and the rest is frozen. It isn't extrapolated to a complete basis.", "thermal_terms": "An ideal gas at 1 bar, of rigid rotors with PBE0-D3(BJ)'s unscaled harmonic vibrations. The entropy of modes under about 100 cm⁻¹ is damped by Grimme's formula. Only one conformer counts, so entropies and free energies of floppy molecules are rough. All the methods share these terms, and the spin–orbit shift.", "charges_and_bond_orders": "Intrinsic charges and spin populations come from the DFT code's own form of intrinsic atomic orbitals, and bond orders are Wiberg–Mayer indices in similar orbitals.", "spin_orbit_coupling": "Its shift is that of self-consistent two-component PBE0, in a triple-zeta basis with spin–orbit core potentials on heavy atoms. A light degenerate radical has its first-order lowering instead, and a free F, Cl or Br atom has its hydride's shift plus that lowering (an atom's from the DFT code's built-in PBE atom)."}, "check_against_measurements": "This reaction counts as unchecked, as the check had too few cases like it. On 30 measured transition metals' bond enthalpies (nearly all to F, Cl or methyl, and none of them to Zr or Hf), ωB97M-V is off by a mean of 18 kJ/mol (4.8%), and passes the marks that were set beforehand.", "check_of_the_search": "Of 139 random reactions that were searched again, with 2.5 times the effort and other random starts, 0 of 263 species and 2 of 32 saddles came out over 4 kJ/mol lower. The largest fall in a barrier was 41 kJ/mol (13%). The reaction enthalpies moved by a mean of 0.1 kJ/mol (0.04%). That leaves out 1 whose repeat hadn't ended.", "products_less_reactants": {"enthalpy_at_298_K_kJ_per_mol": {"ωB97M-V": 366.4, "PBE0-D3(BJ)": 368.8, "r²SCAN-D4": 367.4, "ωB97M(2)": 377.4, "CCSD(T)": 378.0}, "agreement": "The 5 values agree on its sign. They span 12 kJ/mol, or 3% of ωB97M-V's.", "its_parts_kJ_per_mol": {"ωB97M-V electronic energy": 400.1, "spin–orbit shift": -31.4, "PBE0-D3(BJ) zero-point energy": -3.6, "heating to 298 K": 1.3}, "PBE0-D3(BJ)_entropy_at_298_K_J_per_mol_K": 151, "ωB97M-V_Gibbs_energy_at_1_bar_kJ_per_mol": {"298 K": 322, "500 K": 289, "700 K": 257}, "D3(BJ)_dispersion's_part_of_PBE0's_value_kJ_per_mol": 9.0}, "the_broken_bond_in_PBE0-D3(BJ)": {"ligand": "I", "distances_Å": {"Hf–I": 2.751}, "bond_order": 0.92, "relaxed_force_constant_N_per_m": 143, "ligand's_intrinsic_charge_e": -0.41, "ligand's_Bader_charge_e": -0.65, "electronic_energy_to_part_the_unrelaxed_fragments_kJ_per_mol": 422, "their_relaxation_afterwards_kJ_per_mol": {"the rest": -21, "the ligand": 0}}, "ceilings_on_the_rate": {"method": "A rough ceiling, as no path was searched: the equilibrium constant, times the rate at which the two products would rejoin if every collision of hard spheres 5 Å across did so, and at most kT/h. A barrier to rejoining, a change of spin or the need to line up makes the real rate lower, perhaps by powers of ten. It's the forward rate alone, in the high-pressure limit, so a small molecule at a reactor's pressure can be far slower, and a surface far faster. The rates aren't checked against measurements, and an error of 10 kJ/mol changes one 8-fold at 300 °C. The methods share their entropies, whose error can be tenfold too, and isn't in the spread.", "200 °C": {"log10_of_the_rate_per_s": {"ωB97M-V": -22.8, "PBE0-D3(BJ)": -23.1, "r²SCAN-D4": -22.9, "ωB97M(2)": -24.0, "CCSD(T)": -24.1}, "spread_across_methods_in_powers_of_ten": 1.3, "in_ωB97M-V": {"set_by": "the products' parting", "ΔH_kJ_per_mol": 366, "log10_of_the_prefactor_of_exp(−ΔH/RT)_per_s": 17.6}}, "300 °C": {"log10_of_the_rate_per_s": {"ωB97M-V": -15.7, "PBE0-D3(BJ)": -15.9, "r²SCAN-D4": -15.8, "ωB97M(2)": -16.7, "CCSD(T)": -16.8}, "spread_across_methods_in_powers_of_ten": 1.1, "in_ωB97M-V": {"set_by": "the products' parting", "ΔH_kJ_per_mol": 366, "log10_of_the_prefactor_of_exp(−ΔH/RT)_per_s": 17.6}}, "400 °C": {"log10_of_the_rate_per_s": {"ωB97M-V": -10.7, "PBE0-D3(BJ)": -10.9, "r²SCAN-D4": -10.8, "ωB97M(2)": -11.6, "CCSD(T)": -11.6}, "spread_across_methods_in_powers_of_ten": 0.9, "in_ωB97M-V": {"set_by": "the products' parting", "ΔH_kJ_per_mol": 365, "log10_of_the_prefactor_of_exp(−ΔH/RT)_per_s": 17.6}}}, "species": [{"species": "HfI(OMe)3", "name": "iodotrimethoxohafnium", "formula": "C3H9HfIO3", "spin": "singlet", "starts_relaxed": {"by the learned potential": 32, "by DFT, until clearly higher": 1}, "in_PBE0-D3(BJ)": {"bonds_to_the_centre": [{"ligand": "I", "count": 1, "distances_Å": {"Hf–I": 2.751}, "bond_order": 0.92, "relaxed_force_constant_N_per_m": 143, "ligand's_intrinsic_charge_e": -0.41}, {"ligand": "OMe", "count": 3, "distances_Å": {"Hf–O": 1.894}, "bond_order": 1.04, "relaxed_force_constant_N_per_m": 436, "ligand's_intrinsic_charge_e": -0.34}], "angles_degrees": {"I–Hf–O": [109], "O–Hf–O": [110]}, "centre's_charge_e": {"intrinsic": 1.42, "Bader": 2.56}, "dipole_moment_D": 3.97, "highest_filled_level_eV": -7.16, "orbital_gap_eV": 6.69, "zero_point_energy_kJ_per_mol": 328.2, "entropy_at_298_K_J_per_mol_K": 513, "strongest_harmonic_infrared_bands_[cm⁻¹,km/mol]": [[503, 155], [1223, 1280], [1268, 251], [3018, 320], [3089, 172]], "atoms_Å": "Hf 0.000 0.000 0.000; I 2.741 -0.093 -0.216; C -1.175 -2.801 1.240; O -0.623 -1.638 0.720; H -0.393 -3.549 1.401; H -1.665 -2.602 2.197; H -1.915 -3.218 0.550; C -0.927 2.456 1.966; O -0.478 1.433 1.143; H -1.668 3.072 1.447; H -1.386 2.049 2.871; H -0.091 3.097 2.260; C -1.383 0.471 -2.937; O -0.751 0.273 -1.717; H -0.640 0.587 -3.731; H -2.003 1.372 -2.910; H -2.021 -0.383 -3.184"}}, {"species": "Hf(OMe)3", "name": "trimethoxohafnium", "formula": "C3H9HfO3", "spin": "doublet", "⟨S²⟩_in_ωB97M-V": 0.751, "starts_relaxed": {"by the learned potential": 32, "by DFT, until clearly higher": 1}, "in_PBE0-D3(BJ)": {"bonds_to_the_centre": [{"ligand": "OMe", "count": 3, "distances_Å": {"Hf–O": 1.909}, "bond_order": 1.01, "relaxed_force_constant_N_per_m": 411, "ligand's_intrinsic_charge_e": -0.38}], "angles_degrees": {"O–Hf–O": [120]}, "centre's_charge_e": {"intrinsic": 1.15, "Bader": 2.07}, "centre's_intrinsic_spin_population": 1.04, "dipole_moment_D": 0.01, "highest_filled_level_eV": -4.47, "orbital_gap_eV": 3.16, "zero_point_energy_kJ_per_mol": 324.6, "entropy_at_298_K_J_per_mol_K": 483, "strongest_harmonic_infrared_bands_[cm⁻¹,km/mol]": [[174, 31], [493, 152], [1222, 1393], [3010, 346], [3079, 203]], "atoms_Å": "Hf 0.000 0.000 0.000; C -3.050 -1.047 0.682; O -1.767 -0.606 0.394; H -3.733 -0.807 -0.138; H -3.430 -0.573 1.593; H -3.061 -2.131 0.830; C 1.439 -0.848 -2.841; O 0.834 -0.495 -1.644; H 0.697 -1.205 -3.563; H 2.171 -1.646 -2.682; H 1.959 0.009 -3.280; C 1.607 1.897 2.164; O 0.934 1.097 1.252; H 0.916 2.586 2.661; H 2.382 2.488 1.666; H 2.087 1.282 2.932"}}, {"species": "I", "name": "iodine atom", "formula": "I", "smiles": "[I]", "spin": "doublet", "⟨S²⟩_in_ωB97M-V": 0.753}], "run_times": ["search over shapes, conformers and spins, with the learned potential OrbMol-v2, 2 runs (16 to 17 atoms): 78 to 82 s each on 4 vCPUs (AMD EPYC).", "PBE0-D3(BJ) relaxations and vibrations, in the DFT code, 2 runs (16 to 17 atoms): 288 to 612 s each on 8 vCPUs (AMD EPYC).", "single points in four functionals, with PBE0's charges and bond orders, in the DFT code, 2 runs (16 to 17 atoms): 140 to 182 s each on 8 vCPUs (AMD EPYC).", "PBE0-D3(BJ) relaxations and vibrations, in the DFT code (1 atoms): 6 s on 4 vCPUs (AMD EPYC).", "single points in four functionals, with PBE0's charges and bond orders, in the DFT code (1 atoms): 7 s on 4 vCPUs (AMD EPYC).", "PBE0 single points without and with spin–orbit coupling, in the DFT code, 2 runs (16 to 17 atoms): 19 to 48 s each on 8 vCPUs (AMD EPYC).", "CCSD(T) in a triple-zeta basis, and MP2 in a quadruple-zeta one, in the DFT code, 2 runs (16 to 17 atoms): 431 to 1,003 s each on 32 vCPUs (AMD EPYC).", "CCSD(T) in a triple-zeta basis, and MP2 in a quadruple-zeta one, in the DFT code, in which at least one calculation stopped for want of memory (16 atoms): 110 s on 16 vCPUs (AMD EPYC).", "PBE0 single points without and with spin–orbit coupling, in the DFT code (1 atoms): 4 s on 4 vCPUs (AMD EPYC).", "CCSD(T) in a triple-zeta basis, and MP2 in a quadruple-zeta one, in the DFT code (1 atoms): 5 s on 4 vCPUs (AMD EPYC).", "PBE0-D3(BJ) single points of the two unrelaxed fragments, in the DFT code (16 atoms): 18 s on 8 vCPUs (AMD EPYC)."]}